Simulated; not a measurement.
{"formula": "SrCaAuAs", "space_group": "F-43m", "property": "band gap under pressure", "method": {"name": "r²SCAN+rVV10, from cells of slightly less and more volume with the shape and atoms relaxed, at 0 K", "program": "dft", "known_error": "In our tests of r²SCAN on nine mostly stiff crystals without moments, the gap's dE/d ln V was on average 1.0 eV from the measured one and its dE/dP 7 meV per GPa, though a soft crystal's error per GPa can be many times that."}, "notes": ["The slopes leave out spin–orbit coupling, which can change them."], "caution": "The crystal's structure or ground state is in some doubt; see the notes after the results.", "values": {"gap_slope_with_pressure_meV_per_GPa": -20.9, "gap_slope_with_log_volume_eV": 1.11, "least_direct_gap_slope_with_log_volume_eV": -1.26, "hydrostatic_bulk_modulus_GPa": 53.3}, "structure": {"cell": {"a": 7.382}, "sites": [["Sr", "4a", 0, 0, 0], ["Ca", "4b", 0.5, 0.5, 0.5], ["Au", "4c", 0.25, 0.25, 0.25], ["As", "4d", 0.75, 0.75, 0.75]], "relaxed_in": "r²SCAN+rVV10", "starting_structure": "a calculated one from the Alexandria database"}, "ground_state": {"method": "r²SCAN+rVV10", "program": "dft", "energy_above_hull_meV_per_atom": 81, "band_gap_eV": 0.59, "band_gap_with_spin_orbit_eV": 0.51, "magnetic_order": "none"}, "notes_on_the_results": {"notes": ["With 2% less and more volume (steps of 0.02 in ln V), and the shape and atoms relaxed, the pressure changes by +1.11 and −1.02 GPa, which is a bulk modulus of 53.3 GPa.", "The r²SCAN+rVV10 gap changes by −22 meV when squeezed and by +22 meV when stretched, so dE/d ln V is 1.11 eV and dE/dP is −20.9 meV per GPa.", "The least direct gap changes by +26 meV when squeezed and by −25 meV when stretched, so its dE/d ln V is −1.26 eV and its dE/dP is 23.7 meV per GPa.", "The remaining notes are on the crystal's structure and ground state.", "At its size, the gap in r²SCAN+rVV10 is typically 20 to 40% too narrow, by our tests, and can be under half the real one."]}, "run_times": {"this_property": ["r²SCAN+rVV10 relaxation in a fixed cell, 3 runs (4 atoms, 7×7×7 k-mesh, 1 step): 9 s each on 4 vCPUs (AMD EPYC), summing to 27 s.", "r²SCAN+rVV10 single point with band energies, 3 runs (4 atoms, 6×6×6 k-mesh, bands at 23 k-points): 6 to 9 s each on 4 vCPUs (AMD EPYC), summing to 24 s.", "Together these used 3.4 vCPU-minutes."]}}